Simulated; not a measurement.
{"formula": "Zr3Ni2PtZn3", "space_group": "P-62m", "property": "relaxed structure and formation energy", "method": {"name": "r²SCAN", "program": "dft", "known_error": "On alloys and other crystals with few anions or none in our tests, it missed measured formation enthalpies by 0.05 eV per atom and volumes by 1.5% on average. Its competing phases and elements may have used any of our builds. Put on one zero, their energies agreed within 0.13 meV per atom in nine of ten, but about one magnetic run in fifty ended in another state."}, "notes": ["A learned potential took the relaxation's first steps, and DFT finished it. No distortion of lower symmetry was looked for, except any that an order of spins or orbitals brings, so the crystal may be unstable against one.", "The values with spin–orbit coupling rest on a further run, with no atom moved. All the others leave it out.", "The hull is built from a list of measured and predicted phases of these elements, in the same method. Most of those were relaxed by a learned potential and then loosely by DFT, which in a few left the potential's cell as it was.", "In our tests the cohesive energies of 22 transition metals missed by 0.4 eV per atom on average, and a compound carries its elements' errors in proportion.", "The states at the Fermi level are averaged over about 0.1 eV.", "The formation energy is relative to ω-Zr (lower in r²SCAN than its usual form), ferromagnetic fcc Ni, fcc Pt and hcp Zn.", "Our list of phases has no other structure of this formula, so none was compared."], "values": {"formation_energy_eV_per_atom": -0.577, "energy_above_hull_meV_per_atom": 26, "cohesive_energy_eV_per_atom": 4.63, "band_gap_eV": 0.0, "states_at_fermi_level_per_eV_per_atom": 0.62, "unenhanced_sommerfeld_coefficient_mJ_per_K2_per_mol_of_atoms": 1.45, "density_g_per_cm3": 8.96, "volume_Å3_per_atom": 16.11, "magnetic_order": "none", "formation_energy_with_spin_orbit_eV_per_atom": -0.575, "band_gap_with_spin_orbit_eV": 0.0, "states_at_fermi_level_with_spin_orbit_per_eV_per_atom": 0.61, "dimensions_of_bonding": 3, "is_polar": false, "nearest_neighbours_Å": {"Ni–Zn": 2.55, "Pt–Zn": 2.57, "Zr–Ni": 2.73}, "neighbours": {"Zr": "4 Ni at 2.73 Å, 1 Pt at 2.82 Å, 6 Zn (2 at 2.83 and 4 at 3.03 Å) and 2 Zr at 3.46 Å", "Ni": "3 Zn at 2.55 Å and 6 Zr at 2.73 Å", "Pt": "6 Zn at 2.57 Å and 3 Zr at 2.82 Å", "Zn": "2 Ni at 2.55 Å, 2 Pt at 2.57 Å and 6 Zr (2 at 2.83 and 4 at 3.03 Å)"}, "shortest_distances_of_other_pairs_Å": {"Zn–Zn": 3.29, "Ni–Ni": 3.46, "Pt–Pt": 3.46}, "lowest_mixture_of_other_formulas": [{"formula": "ZrNiZn", "space_group": "P-62m", "share_of_atoms": 0.667, "formation_energy_eV_per_atom": -0.448, "structure_is_from": "OQMD"}, {"formula": "ZrPtZn", "space_group": "Cmcm", "share_of_atoms": 0.333, "formation_energy_eV_per_atom": -0.914, "structure_is_from": "Alexandria"}], "energy_above_that_mixture_meV_per_atom": 26}, "structure": {"cell": {"a": 6.952, "c": 3.464}, "sites": [["Zr", "3f", 0.4052, 0, 0], ["Ni", "2d", "1/3", "2/3", 0.5], ["Pt", "1a", 0, 0, 0], ["Zn", "3g", 0.7265, 0, 0.5]], "relaxed_in": "r²SCAN", "before_relaxation": {"source": "a calculated one from the Open Quantum Materials Database", "space_group": "P-62m", "cell": {"a": 6.969, "c": 3.496}, "sites": [["Zr", "3f", 0.4055, 0, 0], ["Ni", "2d", "1/3", "2/3", 0.5], ["Pt", "1a", 0, 0, 0], ["Zn", "3g", 0.7266, 0, 0.5]]}}, "notes_on_the_results": {"notes": ["No lower state came from starting with parallel or opposed spins."]}, "run_times": {"relaxation_and_ground_state": ["The learned potential PET-OMat, first guess at the structure, which DFT may not use (9 atoms): 11 s on 4 vCPUs (AMD EPYC).", "r²SCAN single point, 9 runs: from 9 s (9 atoms, 250 k-points, light settings) to 31 s (18 atoms, 5×5×5 k-mesh, spin-polarised, light settings) on 4 vCPUs (AMD EPYC), summing to 2.6 min.", "r²SCAN single point, 3 runs (18 atoms, 180 k-points, spin-polarised, light settings): 25 to 34 s each on 16 vCPUs (AMD EPYC), summing to 89 s.", "r²SCAN relaxation (9 atoms, 297 k-points, 5 steps): 23 s on 4 vCPUs (AMD EPYC).", "r²SCAN relaxation (9 atoms, 686 k-points, 5 steps): 15 s on 16 vCPUs (AMD EPYC).", "r²SCAN single point with band energies (9 atoms, 396 k-points, bands at 158 k-points): 13 s on 16 vCPUs (AMD EPYC).", "r²SCAN single point with density of states (9 atoms, 225 k-points, 1,800-point k-mesh for the density of states): 22 s on 4 vCPUs (AMD EPYC).", "r²SCAN+SOC single point with density of states (9 atoms, 225 k-points, 1,800-point k-mesh for the density of states): 32 s on 16 vCPUs (AMD EPYC).", "Together these used 54 vCPU-minutes."]}}